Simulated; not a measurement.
{"series": "Exchange of hydroxide, oxide or water for C₂H₄O₂, to give Ta(V) with 2 × acetate, at a net charge of q", "what_changes": "the net charge q, by protons", "about": "These values are gathered from the members' own records, and the series may have further members that aren't given here. A pair of members is compared in the methods that have both. The methods disagree on it if two put it in opposite orders, each by more than any stated margin, and it's otherwise too close to tell if one is within that margin. Signs are counted likewise. A percentage is null where the mean size is within the margin. Agreement between methods doesn't show that they're right.", "quantities": [{"quantity": "log₁₀ K of exchange, with 12 outer waters", "methods_and_checks": ["Single points in def2-TZVPD and SMD water, with any CCSD(T) in a local approximation (DLPNO) and near its basis limit, on B3LYP-D4's structures and vibrations of the lowest forms that a learned potential proposed, at 25 °C. Any CCSD(T) has ωB97M-V's outer waters. All methods share their arrangements, which scatter by about 6 kJ/mol a solute, so small differences between members may be chance. We found too few measured constants of this sort to check it. As a rough guide, this is the check of our binding constants. Against 553 binding constants that were measured, or follow from measured constants, ωB97M-V's values with 12 outer waters were 2.5 powers of ten off on average (50% of their mean size), with a mean error of +1.8.", "The local approximation can err more for a metal's oxo ions than for other species. On seven such reactions it was within 0.04 eV of canonical CCSD(T) for four, and off by 1.0, 2.2 and 2.3 powers of ten for the rest, the last being for HMnO₄'s pKa with no outer waters, which it puts at −2.0 against the canonical −4.3 (about 50% off)."], "members": [{"member": "q = 0", "note": "[Ta(C₂H₃O₂)(OH)₄(H₂O)] + C₂H₄O₂ ⇌ [Ta(C₂H₃O₂)₂(OH)₃] + 2 H₂O.", "ωB97M-V": -0.4, "PBE0-D3(BJ)": -2.5, "r²SCAN-D4": -1.9, "CCSD(T)": 0.8}, {"member": "q = −1", "note": "[Ta(C₂H₃O₂)(OH)₅]⁻ + C₂H₄O₂ ⇌ [TaO(C₂H₃O₂)₂(OH)₂(H₂O)]⁻ + H₂O.", "ωB97M-V": 1.3, "PBE0-D3(BJ)": 1.7, "r²SCAN-D4": 1.4}]}, {"quantity": "log₁₀ K of exchange, with no outer waters", "methods_and_checks": ["Single points in def2-TZVPD and SMD water, with any CCSD(T) in a local approximation (DLPNO) and near its basis limit, on B3LYP-D4's structures and vibrations of the lowest forms that a learned potential proposed, at 25 °C. Each species' form was chosen by ωB97M-V, allowing for outer waters, and so needn't be its lowest without them, or in another method. We found too few measured constants of this sort to check it. As a rough guide, this is the check of our binding constants. Against 553 binding constants that were measured, or follow from measured constants, ωB97M-V's values with no outer waters were 9.3 powers of ten off on average (185% of their mean size), with a mean error of +9.3.", "The local approximation can err more for a metal's oxo ions than for other species. On seven such reactions it was within 0.04 eV of canonical CCSD(T) for four, and off by 1.0, 2.2 and 2.3 powers of ten for the rest, the last being for HMnO₄'s pKa with no outer waters, which it puts at −2.0 against the canonical −4.3 (about 50% off)."], "members": [{"member": "q = 0", "note": "[Ta(C₂H₃O₂)(OH)₄(H₂O)] + C₂H₄O₂ ⇌ [Ta(C₂H₃O₂)₂(OH)₃] + 2 H₂O.", "ωB97M-V": 1.0, "PBE0-D3(BJ)": -0.3, "r²SCAN-D4": 0.3, "LC-ωPBE-D3(BJ)": 0.7, "CCSD(T)": 2.1}, {"member": "q = −1", "note": "[Ta(C₂H₃O₂)(OH)₅]⁻ + C₂H₄O₂ ⇌ [TaO(C₂H₃O₂)₂(OH)₂(H₂O)]⁻ + H₂O.", "ωB97M-V": 2.1, "PBE0-D3(BJ)": 2.9, "r²SCAN-D4": 2.5, "LC-ωPBE-D3(BJ)": 2.2}]}, {"quantity": "the product's shortest bond from the centre to that ligand, in Å", "methods_and_checks": ["B3LYP-D4 in C-PCM water, with no outer waters. Each species' form was chosen by ωB97M-V, allowing for outer waters, and so needn't be its lowest without them, or in another method."], "members": [{"member": "q = 0", "note": "In [Ta(C₂H₃O₂)₂(OH)₃].", "B3LYP-D4": 2.183}, {"member": "q = −1", "note": "In [TaO(C₂H₃O₂)₂(OH)₂(H₂O)]⁻.", "B3LYP-D4": 2.109}]}]}